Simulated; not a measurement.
{"formula": "AgMn(PO4)2", "space_group": "C2/m", "property": "infrared spectrum", "method": {"name": "r²SCAN+U (U = 1.7 eV on Mn), from the harmonic vibrations at Γ and the Born charges, with those charges from Berry phases, and with the electronic permittivity in HSE06", "program": "dft", "known_error": "In our tests of r²SCAN on 200 measured infrared and Raman lines of 41 crystals, half of the frequencies were within 1.6% and nine in ten within 7%, soft ones worst, but no intensity was compared with a measurement; none of those tests was on a magnet."}, "notes": ["In our tests HSE06's electronic permittivity was 5% below the measured one in MnO, and 7 to 25% below PBEsol+U's in four oxides.", "By symmetry, the optical modes are 9Ag + 6Bg, seen in Raman spectra alone; and 7Au + 11Bu, seen in infrared spectra alone.", "Only a few kinds of bond are examined in naming a mode's motion, so it may also stretch others.", "The lines are at their harmonic, transverse frequencies. Stability away from Γ wasn't calculated. Intensities are areas, averaged over directions and for a mole of the formula as it's written. A relative one has the largest as 100, and is null where symmetry forbids the line. Brackets give the direction of the field that is absorbed. Only the main shares of the kinetic energy are given.", "The remaining notes are on the crystal's structure and ground state.", "r²SCAN+U can choose the wrong magnetic order, or give one to a crystal that really has none."], "caution": "The crystal's structure or ground state is in some doubt; see the notes after the results.", "structure": {"cell": {"a": 7.857, "b": 5.169, "c": 6.829, "beta": 93.26}, "sites": [["Ag", "2a", 0, 0, 0], ["Mn", "2c", 0, 0, 0.5], ["P", "4i", 0.3451, 0, 0.2826], ["O", "4i", 0.2299, 0, 0.4546], ["O", "4i", 0.2585, 0, 0.0793], ["O", "8j", 0.0374, 0.2556, 0.7007]], "relaxed_in": "r²SCAN+U (U = 1.7 eV on Mn)", "starting_structure": "a calculated one, made by putting other elements into a structure from the Materials Project or the Crystallography Open Database and relaxing it with the learned potential PET-OMat"}, "values": {"infrared_active_lines": 18, "strongest_line_cm-1": 867, "its_intensity_km_per_mol": 4230, "total_intensity_km_per_mol": 15171, "highest_polar_longitudinal_frequency_cm-1": 1159, "lines": [{"frequency_cm-1": 71, "symmetry": "Au (∥ b)", "relative_intensity": 0, "raman_active": false, "kinetic_energy": "Ag 69%, O 15%"}, {"frequency_cm-1": 90, "symmetry": "Bg", "relative_intensity": null, "raman_active": true, "kinetic_energy": "O 97%", "motion": "turns PO₄ groups"}, {"frequency_cm-1": 147, "symmetry": "Bu (⊥ b)", "relative_intensity": 0, "raman_active": false, "kinetic_energy": "Ag 54%, O 24%, Mn 17%"}, {"frequency_cm-1": 150, "symmetry": "Au (∥ b)", "relative_intensity": 0, "raman_active": false, "kinetic_energy": "O 96%", "motion": "turns PO₄ groups"}, {"frequency_cm-1": 177, "symmetry": "Bu (⊥ b)", "relative_intensity": 4, "raman_active": false, "kinetic_energy": "Ag 60%, O 28%"}, {"frequency_cm-1": 185, "symmetry": "Ag", "relative_intensity": null, "raman_active": true, "kinetic_energy": "O 71%, P 29%", "motion": "shifts PO₄ groups"}, {"frequency_cm-1": 233, "symmetry": "Bg", "relative_intensity": null, "raman_active": true, "kinetic_energy": "O 78%, P 22%", "motion": "shifts PO₄ groups"}, {"frequency_cm-1": 240, "symmetry": "Au (∥ b)", "relative_intensity": 0, "raman_active": false, "kinetic_energy": "O 100%", "motion": "turns PO₄ groups"}, {"frequency_cm-1": 276, "symmetry": "Ag", "relative_intensity": null, "raman_active": true, "kinetic_energy": "O 73%, P 27%", "motion": "shifts PO₄ groups"}, {"frequency_cm-1": 300, "symmetry": "Bg", "relative_intensity": null, "raman_active": true, "kinetic_energy": "O 99%", "motion": "turns PO₄ groups"}, {"frequency_cm-1": 323, "symmetry": "Bu (⊥ b)", "relative_intensity": 0, "raman_active": false, "kinetic_energy": "O 50%, Mn 30%"}, {"frequency_cm-1": 332, "symmetry": "Au (∥ b)", "relative_intensity": 23, "raman_active": false, "kinetic_energy": "Mn 52%, O 47%"}, {"frequency_cm-1": 352, "symmetry": "Bu (⊥ b)", "relative_intensity": 9, "raman_active": false, "kinetic_energy": "O 59%, Mn 36%"}, {"frequency_cm-1": 388, "symmetry": "Ag", "relative_intensity": null, "raman_active": true, "kinetic_energy": "O 90%", "motion": "turns PO₄ groups"}, {"frequency_cm-1": 436, "symmetry": "Ag", "relative_intensity": null, "raman_active": true, "kinetic_energy": "O 95%", "motion": "bends PO₄ groups"}, {"frequency_cm-1": 447, "symmetry": "Au (∥ b)", "relative_intensity": 4, "raman_active": false, "kinetic_energy": "O 93%", "motion": "bends PO₄ groups"}, {"frequency_cm-1": 448, "symmetry": "Bg", "relative_intensity": null, "raman_active": true, "kinetic_energy": "O 91%", "motion": "bends PO₄ groups"}, {"frequency_cm-1": 470, "symmetry": "Bu (⊥ b)", "relative_intensity": 9, "raman_active": false, "kinetic_energy": "O 71%", "motion": "bends PO₄ groups"}, {"frequency_cm-1": 475, "symmetry": "Bu (⊥ b)", "relative_intensity": 14, "raman_active": false, "kinetic_energy": "Mn 54%, O 38%"}, {"frequency_cm-1": 511, "symmetry": "Bg", "relative_intensity": null, "raman_active": true, "kinetic_energy": "O 69%, P 31%", "motion": "bends PO₄ groups"}, {"frequency_cm-1": 521, "symmetry": "Bu (⊥ b)", "relative_intensity": 13, "raman_active": false, "kinetic_energy": "O 72%, P 24%", "motion": "bends PO₄ groups"}, {"frequency_cm-1": 522, "symmetry": "Ag", "relative_intensity": null, "raman_active": true, "kinetic_energy": "O 69%, P 31%", "motion": "bends PO₄ groups"}, {"frequency_cm-1": 537, "symmetry": "Au (∥ b)", "relative_intensity": 0, "raman_active": false, "kinetic_energy": "O 50%, P 32%, Mn 17%", "motion": "bends PO₄ groups"}, {"frequency_cm-1": 635, "symmetry": "Ag", "relative_intensity": null, "raman_active": true, "kinetic_energy": "O 76%, P 24%", "motion": "bends PO₄ groups"}, {"frequency_cm-1": 657, "symmetry": "Bu (⊥ b)", "relative_intensity": 9, "raman_active": false, "kinetic_energy": "O 61%, P 28%", "motion": "bends PO₄ groups"}, {"frequency_cm-1": 867, "symmetry": "Au (∥ b)", "relative_intensity": 100, "raman_active": false, "kinetic_energy": "O 62%, P 38%", "motion": "stretches P–O antisymmetrically"}, {"frequency_cm-1": 898, "symmetry": "Bg", "relative_intensity": null, "raman_active": true, "kinetic_energy": "O 66%, P 34%", "motion": "stretches P–O antisymmetrically"}, {"frequency_cm-1": 922, "symmetry": "Bu (⊥ b)", "relative_intensity": 64, "raman_active": false, "kinetic_energy": "O 75%, P 24%", "motion": "stretches P–O"}, {"frequency_cm-1": 951, "symmetry": "Ag", "relative_intensity": null, "raman_active": true, "kinetic_energy": "O 83%, P 17%", "motion": "stretches P–O"}, {"frequency_cm-1": 1012, "symmetry": "Bu (⊥ b)", "relative_intensity": 53, "raman_active": false, "kinetic_energy": "O 85%", "motion": "stretches P–O"}, {"frequency_cm-1": 1034, "symmetry": "Ag", "relative_intensity": null, "raman_active": true, "kinetic_energy": "O 83%, P 17%", "motion": "stretches P–O"}, {"frequency_cm-1": 1053, "symmetry": "Bu (⊥ b)", "relative_intensity": 53, "raman_active": false, "kinetic_energy": "O 65%, P 35%", "motion": "stretches P–O antisymmetrically"}, {"frequency_cm-1": 1143, "symmetry": "Ag", "relative_intensity": null, "raman_active": true, "kinetic_energy": "O 60%, P 40%", "motion": "stretches P–O antisymmetrically"}]}, "ground_state": {"method": "r²SCAN+U", "program": "dft", "energy_above_hull_meV_per_atom": 16, "magnetic_order": "antiferromagnetic"}, "notes_on_the_results": {"notes": ["The Born charges, as means over directions and each element's atoms, are 2.40 for Ag, 4.28 for Mn, 4.99 for P and −2.08 for O. A line's dipole needn't follow from the mean Born charges, since their principal values run from 1.31 to 3.65 for Ag, from 3.89 to 5.63 for P and from −4.15 to −0.89 for O.", "The remaining notes are on the crystal's structure and ground state.", "The crystal has moments on Ag, which has no U, and in our tests on such compounds the gap in r²SCAN+U was typically a third of HSE06's."]}, "run_times": {"this_property": ["r²SCAN+U finite-difference Γ-point phonons with their ground state (24 atoms, 144 k-points, spin-polarised): 8.6 min on 16 vCPUs (AMD EPYC).", "r²SCAN+U single point with Berry-phase polarisation, 23 runs (24 atoms, 210 k-points, spin-polarised): 16 to 83 s each on 16 vCPUs, summing to 21 min.", "HSE06 single point (24 atoms, 32 k-points, spin-polarised): 5.3 min on 16 vCPUs (Intel Xeon).", "HSE06 DFPT permittivity and Born charges with their ground state (24 atoms, 32 k-points, further k-points of its own for the field's response, spin-polarised): 8.0 min on 32 vCPUs (AMD EPYC).", "Together these used 13 vCPU-hours."]}}